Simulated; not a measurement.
{"formula": "GdFeO3", "space_group": "Pnma", "property": "effective masses", "method": {"name": "r²SCAN+U without spin–orbit coupling or phonons, as the bare bands' conductivity masses, averaged over each edge's carriers at 300 K", "program": "The DFT code and BoltzTraP2 26.3.1"}, "notes": ["A carrier's mass is the harmonic mean over directions.", "The distance to the next band is the least at one k-point, among the states within 0.1 eV of the edge.", "Spin–orbit coupling on its heavy atoms can change the masses markedly.", "The moments are held in their order, which a real crystal may have lost at 300 K. Another order, even of nearly the same energy, can halve or double a heavy mass.", "These masses can depend strongly on the U, and with the same U two codes differed by a quarter in one of our tests. Real carriers in such a crystal may hop as small polarons, which are left out.", "Coordinates of k are in the reciprocal axes of the conventional cell.", "The remaining notes are on the crystal's structure and ground state.", "In our tests on oxides, the gap in r²SCAN with a U missed measured ones by 0.5 eV on average, and was about as often too wide as too narrow.", "r²SCAN+U can choose the wrong magnetic order, or give one to a crystal that really has none."], "caution": "Some of these results are doubtful; see the notes after them.", "structure": {"cell": {"a": 5.619, "b": 7.684, "c": 5.347}, "sites": [["Gd", "4c", 0.0638, 0.25, 0.4831], ["Fe", "4a", 0, 0, 0], ["O", "4c", 0.4653, 0.25, 0.6039], ["O", "8d", 0.1987, 0.554, 0.6967]], "relaxed_in": "r²SCAN+U (U = 2.5 eV on Fe)", "starting_structure": "a measured one from the Crystallography Open Database"}, "values": {"electron_mass_mₑ": 5.2, "electron_masses_by_direction_mₑ": {"along a": 2.8, "along c": 9.4, "along b": 9.5}, "electron_density_of_states_mass_mₑ": 4.5, "effective_density_of_conduction_states_at_300_K_per_cm3": 2.4e+20, "conduction_bottom_at": "zone-boundary point k = (0, 0.5, 0.5)", "distance_to_the_next_conduction_band_of_its_spin_eV": 0.0, "hole_mass_mₑ": 2.2, "hole_masses_by_direction_mₑ": {"along a": 2.2, "along b": 2.2, "along c": 2.3}, "hole_density_of_states_mass_mₑ": 2.7, "effective_density_of_valence_states_at_300_K_per_cm3": 1.1e+20, "valence_top_at": "zone-boundary point k = (0, 0.5, 0.5)", "distance_to_the_next_valence_band_of_its_spin_eV": 0.0}, "ground_state": {"method": "r²SCAN+U", "program": "dft", "energy_above_hull_meV_per_atom": 0, "magnetic_order": "antiferromagnetic", "kind_of_order_is_decided_in_this_method": false}, "notes_on_the_results": {"notes": ["The remaining notes are on the crystal's structure and ground state.", "Learned potentials relaxed some other structures of this formula and put them higher, and DFT didn't calculate them, so one may still be lower.", "The magnetic order is undecided, since the lowest states are too close to rank with confidence."], "on_the_method": {"known_error": "We have no test on magnets or on bands as narrow as its electrons', whose masses depend strongly on the functional and the U, and whose real carriers often hop as small polarons."}}, "run_times": {"this_property": ["r²SCAN+U single point with band energies, 5 runs (20 atoms, 180 k-points, spin-polarised): from 52 s (bands at 78 k-points) to 2.1 min (bands at 320 k-points) on 16 vCPUs (AMD EPYC), summing to 8.6 min.", "BoltzTraP2, band interpolation and Boltzmann transport (20 atoms, 20 bands, 592 irreducible k-points): 20 s on 4 vCPUs (Intel Xeon).", "Together these used 2.3 vCPU-hours."]}}